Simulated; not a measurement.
{"formula": "YIr3B", "space_group": "Pm-3m", "property": "electric field gradients and quadrupole couplings", "method": {"name": "r²SCAN", "program": "dft", "known_error": "These runs use's own PAW data, which differ from the ground state's."}, "notes": ["The gradients are for atoms at rest. Vzz is the tensor's principal value of largest size. A coupling is the size of eQVzz/h, for the isotope's tabulated quadrupole moment Q (Stone, IAEA, INDC(NDS)-0833, 2021).", "Spin–orbit coupling is left out, which can move the gradients at and beside Ir. In our tests it moved some heavy elements' by next to nothing, and Bi's in Bi₂Se₃ by over half."], "structure": {"cell": {"a": 4.199}, "sites": [["Y", "1a", 0, 0, 0], ["Ir", "3c", 0, 0.5, 0.5], ["B", "1b", 0.5, 0.5, 0.5]], "relaxed_in": "r²SCAN", "starting_structure": "a calculated one, made by putting other elements into a structure from the Materials Project or the Crystallography Open Database and relaxing it with the learned potential PET-OMat"}, "values": {"sites": {"Y": {"Vzz_1e21_V_per_m2": 0.0}, "Ir": {"Vzz_1e21_V_per_m2": -9.61, "asymmetry": 0.0, "Vzz_axis": "along ⟨100⟩ (towards a neighbouring B)", "isotope": "191Ir", "quadrupole_coupling_size_MHz": 190, "highest_NQR_line_MHz": 94.8}, "B": {"Vzz_1e21_V_per_m2": 0.0}}}, "ground_state": {"method": "r²SCAN", "program": "dft", "energy_above_hull_meV_per_atom": 39, "magnetic_order": "none"}, "notes_on_the_results": {"notes": ["Among the atoms of Ir, Vzz lies along 3 different directions.", "By Löwdin's projections in the DFT code, Ir's d orbitals hold 7.97 electrons, and dxy + dx²−y² − (dxz + dyz)/2 − dz² is +0.42, with z along the axis of Vzz. These counts move charge from anions to cations, so they compare only between sites with like neighbours, and to about 0.03 electron. A positive imbalance makes Vzz more positive, but uneven p orbitals, which aren't counted, often outweigh it.", "The gradient at Ir is less sure than the known error says."]}, "run_times": {"this_property": ["r²SCAN single point with electric field gradients (5 atoms, 5,324 k-points): 22 s on 4 vCPUs (Intel Xeon).", "r²SCAN single point with electric field gradients on a coarser k-mesh as a check (5 atoms, 2,916 k-points): 13 s on 4 vCPUs (Intel Xeon).", "r²SCAN single point (5 atoms, 1,372 k-points): 6 s on 4 vCPUs (AMD EPYC).", "Together these used 2.7 vCPU-minutes."]}}